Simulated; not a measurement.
{"material": "amorphous Tb₀.₇Ba₀.₃O₀.₉₈N₀.₂₅ on 4H-SiC", "family": "amorphous insulators on GaN and silicon carbide", "design": {"channel": "4H-SiC", "host": "Tb", "guest": "Ba", "share": 0.3, "nitrogen": 0.2}, "what": "one cell of amorphous Tb₀.₇Ba₀.₃O₀.₉₈N₀.₂₅", "formula": "Ba13Tb30N10O43", "method": "Quenched from the melt with the learned potential PET-MAD, which also gave the vibrations, and relaxed with its cell in r²SCAN (our DFT code). The gap with vibrations is from one snapshot, so its difference from the gap at rest is noisy. A gap is at Γ. It passes over one filled level for every 20 anions, and up to as many empty ones that are spread over fewer than ten atoms. The optical permittivity is from r²SCAN in VASP.", "check_against_measurements": {"summary": "Barriers for holes were compared with 18 photoemission values from three groups, mostly of simple oxides on GaN. A change of insulator within one group's values was 0.63 eV off, against 1.03 eV for predicting no change, but among the metal oxides alone it was hardly better than predicting no change. Barriers for electrons failed the same check (1.6 eV off, no better than no change), and oxynitrides, the interface's own dipole and the other properties are unchecked.", "properties": {"barrier for holes": {"bar": "missed, with an error in a change of 0.63 eV, where 0.5 was allowed and predicting no change gives 1.03", "least_change_taken_as_resolved": "0.65 eV"}}, "failed": {"barrier for electrons": "an error in a change of 1.63 eV, against a bar of 0.50 and 1.60 for predicting no change"}}, "caveats": ["The learned potential treated Tb as Y. DFT has Tb with its 4f shell in the core, so the edges leave out any 4f levels.", "By our own rule, a cell is partly crystallised if its cations' strongest Bragg peak is over half a perfect crystal's. Glassy ones have 0.15 to 0.4 of it, and some lie between.", "The hybrid's gaps of these glasses can miss those of real films by about 2 eV either way. Silica's is 9.9 eV against a measured 8.9 (Afanas'ev and Stesmans, 2000), and MgO's barriers on GaN are 2.3 eV for holes and 0.1 for electrons, against a measured 1.2 and 2.8 (Supardan and colleagues, 2019)."], "caution": "Some of these results are doubtful; see the notes after them.", "quench_ps": 13.8, "partly_crystallised": false, "density_g_cm3": 6.551, "optical_permittivity_zz": 4.111, "gap_ev": {"r2scan": 2.119, "hse06": 2.78, "dielectric_dependent_pbe0": 3.453, "dielectric_dependent_pbe0_with_vibrations": 3.217}, "cations": {"Ba": {"anions_around": 4.846, "median_bond_angstrom": 2.667}, "Tb": {"anions_around": 5.367, "median_bond_angstrom": 2.296}}, "largest_force_left_ev_angstrom": 0.033, "structure_from_learned_potential": {"lattice_angstrom": [[12.312, 0.0, 0.0], [0.0, 12.312, 0.0], [0.0, 0.0, 12.312]], "sites_fractional": [["Ba", 0.89, 0.546, 0.0783], ["O", 0.9069, 0.9569, 0.5443], ["N", 0.0273, 0.6104, 0.2351], ["Tb", 0.5975, 0.4431, 0.2649], ["Ba", 0.2524, 0.7026, 0.5234], ["Tb", 0.6391, 0.2373, 0.4523], ["Tb", 0.16, 0.2681, 0.1882], ["Tb", 0.7039, 0.7752, 0.9289], ["O", 0.7969, 0.7647, 0.3739], ["O", 0.7718, 0.3076, 0.9602], ["N", 0.0077, 0.7258, 0.6119], ["Tb", 0.4504, 0.752, 0.7572], ["O", 0.3986, 0.5685, 0.4271], ["Tb", 0.4394, 0.6953, 0.2945], ["O", 0.5479, 0.6557, 0.6354], ["Tb", 0.6136, 0.2495, 0.0065], ["Tb", 0.3154, 0.4189, 0.4031], ["O", 0.3757, 0.1138, 0.7083], ["Ba", 0.7317, 0.9927, 0.7293], ["Tb", 0.4471, 0.6903, 0.0345], ["O", 0.1465, 0.8643, 0.4212], ["O", 0.6761, 0.8891, 0.5586], ["Tb", 0.4931, 0.021, 0.8795], ["O", 0.3179, 0.8408, 0.6679], ["Tb", 0.2247, 0.6407, 0.8693], ["Ba", 0.9913, 0.7977, 0.2944], ["Tb", 0.4561, 0.4828, 0.8596], ["O", 0.4746, 0.3542, 0.9997], ["Tb", 0.2104, 0.155, 0.6559], ["Ba", 0.7562, 0.9898, 0.3926], ["Ba", 0.322, 0.9248, 0.0975], ["O", 0.3036, 0.7254, 0.1756], ["Tb", 0.4711, 0.1834, 0.2318], ["O", 0.5153, 0.09, 0.0743], ["Ba", 0.8376, 0.2188, 0.1912], ["Ba", 0.0336, 0.3924, 0.8754], ["O", 0.1148, 0.7881, 0.8485], ["Tb", 0.0104, 0.5397, 0.6018], ["O", 0.7551, 0.5287, 0.2351], ["N", 0.3942, 0.356, 0.5606], ["Ba", 0.2764, 0.0063, 0.3754], ["O", 0.5383, 0.9117, 0.752], ["O", 0.1168, 0.5453, 0.7487], ["O", 0.4367, 0.3496, 0.2782], ["O", 0.3504, 0.5819, 0.7437], ["Tb", 0.0596, 0.4699, 0.3415], ["Tb", 0.1752, 0.5977, 0.13], ["O", 0.7984, 0.1912, 0.3988], ["O", 0.9243, 0.4538, 0.4675], ["N", 0.1628, 0.4848, 0.4993], ["Tb", 0.5186, 0.491, 0.5527], ["Tb", 0.8424, 0.7875, 0.5727], ["Tb", 0.5993, 0.7456, 0.495], ["O", 0.6039, 0.6361, 0.3576], ["Tb", 0.6354, 0.9635, 0.1135], ["Ba", 0.757, 0.3179, 0.7592], ["O", 0.7762, 0.0219, 0.1909], ["N", 0.8, 0.7588, 0.7753], ["O", 0.7933, 0.7241, 0.0695], ["O", 0.5744, 0.6512, 0.8839], ["N", 0.5537, 0.8036, 0.1601], ["O", 0.0771, 0.5852, 0.9767], ["O", 0.5256, 0.1112, 0.3785], ["O", 0.6305, 0.2765, 0.19], ["O", 0.591, 0.4357, 0.7298], ["Tb", 0.4818, 0.2565, 0.6972], ["N", 0.2176, 0.4376, 0.2256], ["Ba", 0.2944, 0.2236, 0.9343], ["Ba", 0.9762, 0.2346, 0.4824], ["Tb", 0.9779, 0.6959, 0.7952], ["N", 0.3566, 0.7894, 0.9118], ["Tb", 0.3796, 0.4394, 0.1235], ["O", 0.128, 0.017, 0.7175], ["O", 0.1324, 0.3011, 0.7115], ["O", 0.2917, 0.139, 0.2082], ["Tb", 0.7074, 0.6012, 0.7284], ["O", 0.4951, 0.561, 0.1712], ["O", 0.7492, 0.6347, 0.5613], ["Tb", 0.7784, 0.5377, 0.4174], ["O", 0.5713, 0.1762, 0.847], ["O", 0.6352, 0.1843, 0.6185], ["N", 0.3315, 0.5517, 0.9912], ["Tb", 0.702, 0.708, 0.224], ["O", 0.1507, 0.095, 0.5027], ["N", 0.6443, 0.4178, 0.4406], ["Ba", 0.4744, 0.9833, 0.5709], ["O", 0.872, 0.5149, 0.748], ["O", 0.6597, 0.946, 0.9413], ["Tb", 0.2531, 0.4352, 0.6698], ["O", 0.1192, 0.2758, 0.0239], ["O", 0.3615, 0.3517, 0.7932], ["Tb", 0.2366, 0.9082, 0.8118], ["O", 0.3184, 0.0237, 0.9251], ["O", 0.0206, 0.2924, 0.291], ["Tb", 0.0732, 0.9271, 0.5717], ["O", 0.4445, 0.8161, 0.429]]}, "structure_after_r2scan": {"lattice_angstrom": [[12.211, -0.257, -0.025], [-0.257, 12.188, 0.187], [-0.025, 0.187, 12.581]], "sites_fractional": [["Ba", 0.8783, 0.5429, 0.0739], ["O", 0.9179, 0.9619, 0.5387], ["N", 0.0257, 0.6044, 0.2347], ["Tb", 0.5912, 0.4497, 0.2715], ["Ba", 0.2625, 0.7006, 0.5237], ["Tb", 0.6418, 0.2365, 0.4584], ["Tb", 0.1592, 0.2607, 0.197], ["Tb", 0.7026, 0.7803, 0.9179], ["O", 0.8069, 0.7645, 0.3711], ["O", 0.779, 0.3285, 0.9676], ["N", 0.0055, 0.7248, 0.608], ["Tb", 0.448, 0.7525, 0.7564], ["O", 0.405, 0.5649, 0.4246], ["Tb", 0.4383, 0.6994, 0.2871], ["O", 0.5373, 0.6576, 0.6317], ["Tb", 0.6163, 0.2598, 0.0115], ["Tb", 0.3128, 0.4145, 0.4065], ["O", 0.3854, 0.1051, 0.7216], ["Ba", 0.7395, 0.9925, 0.7174], ["Tb", 0.4434, 0.6922, 0.0315], ["O", 0.1542, 0.8596, 0.4242], ["O", 0.6756, 0.8914, 0.551], ["Tb", 0.4951, 0.0272, 0.8705], ["O", 0.3152, 0.844, 0.6673], ["Tb", 0.2182, 0.6351, 0.8694], ["Ba", 0.0052, 0.7925, 0.2972], ["Tb", 0.4502, 0.4819, 0.8611], ["O", 0.472, 0.3548, 0.0018], ["Tb", 0.2193, 0.1564, 0.6597], ["Ba", 0.7596, 0.9891, 0.3838], ["Ba", 0.332, 0.9299, 0.1009], ["O", 0.3028, 0.7237, 0.1666], ["Tb", 0.4772, 0.1827, 0.2334], ["O", 0.5214, 0.0942, 0.0752], ["Ba", 0.8378, 0.2332, 0.2005], ["Ba", 0.0301, 0.3832, 0.8835], ["O", 0.1124, 0.7826, 0.8462], ["Tb", 0.0076, 0.536, 0.6006], ["O", 0.753, 0.5359, 0.2353], ["N", 0.3891, 0.3526, 0.5661], ["Ba", 0.2883, 0.0048, 0.3776], ["O", 0.5448, 0.9143, 0.7497], ["O", 0.111, 0.5382, 0.7482], ["O", 0.4312, 0.3439, 0.2823], ["O", 0.3441, 0.5797, 0.7483], ["Tb", 0.0568, 0.4637, 0.3451], ["Tb", 0.1704, 0.5912, 0.1289], ["O", 0.7986, 0.1901, 0.4047], ["O", 0.9199, 0.4524, 0.4683], ["N", 0.1627, 0.4843, 0.5004], ["Tb", 0.5197, 0.4894, 0.5511], ["Tb", 0.8424, 0.7898, 0.5642], ["Tb", 0.5917, 0.7463, 0.4899], ["O", 0.6044, 0.6435, 0.3503], ["Tb", 0.6432, 0.969, 0.1021], ["Ba", 0.7566, 0.3205, 0.7666], ["O", 0.7798, 0.034, 0.1879], ["N", 0.7987, 0.7633, 0.7662], ["O", 0.7858, 0.7244, 0.0586], ["O", 0.57, 0.6518, 0.8784], ["N", 0.5539, 0.8101, 0.1591], ["O", 0.0727, 0.5706, 0.9769], ["O", 0.5271, 0.1101, 0.3822], ["O", 0.6296, 0.2874, 0.1921], ["O", 0.5874, 0.4357, 0.7305], ["Tb", 0.484, 0.261, 0.703], ["N", 0.215, 0.4344, 0.2294], ["Ba", 0.2923, 0.2196, 0.9468], ["Ba", 0.9813, 0.2206, 0.493], ["Tb", 0.9713, 0.6903, 0.7864], ["N", 0.3574, 0.7887, 0.9063], ["Tb", 0.3763, 0.4355, 0.1246], ["O", 0.129, 0.0157, 0.7183], ["O", 0.1212, 0.2932, 0.705], ["O", 0.2945, 0.1337, 0.2044], ["Tb", 0.6999, 0.6029, 0.7243], ["O", 0.4889, 0.5636, 0.1722], ["O", 0.7382, 0.6345, 0.557], ["Tb", 0.7807, 0.5459, 0.4146], ["O", 0.578, 0.1909, 0.8523], ["O", 0.634, 0.1835, 0.6237], ["N", 0.329, 0.5472, 0.9909], ["Tb", 0.7072, 0.7159, 0.2197], ["O", 0.1691, 0.0928, 0.5078], ["N", 0.6426, 0.4195, 0.442], ["Ba", 0.4763, 0.9868, 0.5741], ["O", 0.8651, 0.5187, 0.7446], ["O", 0.6646, 0.9534, 0.933], ["Tb", 0.2463, 0.4327, 0.6714], ["O", 0.1158, 0.2716, 0.0355], ["O", 0.3527, 0.344, 0.7949], ["Tb", 0.2385, 0.9078, 0.8136], ["O", 0.3199, 0.0229, 0.9297], ["O", 0.023, 0.2813, 0.3027], ["Tb", 0.084, 0.9213, 0.5738], ["O", 0.4383, 0.8175, 0.4238]]}, "notes_on_the_results": {"known_limit": "Against 12 measured cases on GaN and SiC, ten of this method's conduction edges were within about 0.8 eV, as often high as low. MgO's was about 3 eV too low, and that of an oxide of Al and Ti 1.5 eV too high. So a change in the barrier for electrons between insulators was no better than predicting none. Where our DFT code holds a lanthanide's 4f shell in the core, it uses pslibrary's PAW files with an added f projector. That projector was set by agreement with VASP, so a repeat in VASP isn't wholly independent. "}, "run_times": ["r²SCAN and HSE06 on the channel's crystal in our DFT code (8 atoms): 8 s on 16 vCPUs (Intel Xeon).", "melt, quench and vibrations of the glass with PET-MAD, 6 runs (96 atoms): 1,498 to 1,754 s each on 4 vCPUs (AMD EPYC).", "r²SCAN relaxation of the glass in our DFT code, 6 runs (96 atoms): 163 to 958 s each on 16 vCPUs (AMD EPYC, Intel Xeon).", "levels of the glass in our DFT code, once with HSE06 and twice with dielectric-dependent PBE0, 6 runs (96 atoms): 318 to 675 s each on 16 vCPUs (AMD EPYC, Intel Xeon).", "melt and quench of the insulator on the channel with PET-MAD, 10 runs (268 atoms): 740 to 1,811 s each on 16 vCPUs (AMD EPYC, Intel Xeon).", "r²SCAN relaxation of the stack in our DFT code, 10 runs (364 atoms): 273 to 986 s each on 16 vCPUs (AMD EPYC, Intel Xeon)."]}